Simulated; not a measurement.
{"formula": "Sc6Rh5Pd", "space_group": "Immm", "property": "relaxed structure and formation energy", "method": {"name": "r²SCAN", "program": "dft", "known_error": "On alloys and other crystals with few anions or none in our tests, it missed measured formation enthalpies by 0.05 eV per atom and volumes by 1.5% on average. Its competing phases and elements may have used any of our builds. Put on one zero, their energies agreed within 0.13 meV per atom in nine of ten, but about one magnetic run in fifty ended in another state."}, "notes": ["A learned potential took the relaxation's first steps, and DFT finished it. No distortion of lower symmetry was looked for, except any that an order of spins or orbitals brings, so the crystal may be unstable against one.", "The hull is built from a list of measured and predicted phases of these elements, in the same method. Most of those were relaxed by a learned potential and then loosely by DFT, which in a few left the potential's cell as it was.", "In our tests the cohesive energies of 22 transition metals missed by 0.4 eV per atom on average, and a compound carries its elements' errors in proportion.", "The states at the Fermi level are averaged over about 0.1 eV.", "A label such as Sc1 counts that element's sites, in the structure's order.", "The formation energy is relative to hcp Sc (ferromagnetic in r²SCAN, unlike the real metal; the moments lower that metal by about 40 meV per Sc atom), fcc Rh and fcc Pd (ferromagnetic in r²SCAN, unlike the real metal; the moments lower that metal by about 10 meV per Pd atom)."], "caution": "Some of these results are doubtful; see the notes after them.", "values": {"formation_energy_eV_per_atom": -1.037, "energy_above_hull_meV_per_atom": 10, "cohesive_energy_eV_per_atom": 5.66, "band_gap_eV": 0.0, "states_at_fermi_level_per_eV_per_atom": 0.48, "unenhanced_sommerfeld_coefficient_mJ_per_K2_per_mol_of_atoms": 1.13, "density_g_per_cm3": 7.36, "volume_Å3_per_atom": 16.76, "magnetic_order": "none", "dimensions_of_bonding": 3, "is_polar": false, "nearest_neighbours_Å": {"Sc–Rh": 2.77, "Sc–Pd": 2.81}, "neighbours": {"Sc1": "6 Rh (2 at 2.77, 2 at 2.78 and 2 at 2.80 Å), 2 Pd at 2.81 Å and 6 Sc (1 at 3.17, 4 at 3.24 and 1 at 3.27 Å)", "Sc2": "7 Rh (1 at 2.77, 3 at 2.79 and 3 at 2.80 Å), 1 Pd at 2.82 Å and 6 Sc (1 at 3.19, 2 at 3.20 and 3 at 3.24 Å)", "Rh1": "8 Sc (4 at 2.78 and 4 at 2.80 Å), 2 Pd at 3.22 Å and 4 Rh at 3.22 Å", "Rh2": "8 Sc (2 at 2.77 and 6 at 2.79 Å) and 6 Rh (4 at 3.22 and 2 at 3.24 Å)", "Rh3": "8 Sc (2 at 2.77 and 6 at 2.80 Å), 4 Rh (2 at 3.22 and 2 at 3.24 Å) and 2 Pd at 3.23 Å", "Pd": "8 Sc (4 at 2.81 and 4 at 2.82 Å) and 6 Rh (2 at 3.22 and 4 at 3.23 Å)"}, "lowest_mixture_of_other_formulas": [{"formula": "ScRh", "space_group": "Pm-3m", "share_of_atoms": 0.833, "formation_energy_eV_per_atom": -1.075, "structure_is_from": "the Materials Project"}, {"formula": "ScPd", "space_group": "Pm-3m", "share_of_atoms": 0.167, "formation_energy_eV_per_atom": -0.908, "structure_is_from": "the Materials Project"}], "energy_above_that_mixture_meV_per_atom": 10}, "structure": {"cell": {"a": 4.567, "b": 6.431, "c": 13.693}, "sites": [["Sc", "4g", 0, 0.2461, 0], ["Sc", "8l", 0, 0.2519, 0.3317], ["Rh", "2b", 0, 0.5, 0.5], ["Rh", "4i", 0, 0, 0.1661], ["Rh", "4j", 0.5, 0, 0.3335], ["Pd", "2c", 0.5, 0.5, 0]], "relaxed_in": "r²SCAN", "before_relaxation": {"source": "a calculated one from the Alexandria database", "space_group": "Immm", "cell": {"a": 4.545, "b": 6.622, "c": 13.591}, "sites": [["Sc", "4g", 0, 0.2452, 0], ["Sc", "8l", 0, 0.2524, 0.3317], ["Rh", "2b", 0, 0.5, 0.5], ["Rh", "4i", 0, 0, 0.1666], ["Rh", "4j", 0.5, 0, 0.334], ["Pd", "2c", 0.5, 0.5, 0]]}}, "notes_on_the_results": {"notes": ["Another structure of this formula, one built by analogy with a form of Sc₆Rh₅Pt, in space group Cmmm, lies 1 meV per atom below the crystal, which counts as a tie, and has nearly the same volume.", "No lower state came from starting with parallel spins."]}, "run_times": {"relaxation_and_ground_state": ["The learned potential PET-MAD, first guess at the structure, which DFT may not use (12 atoms): 14 s on 4 vCPUs (AMD EPYC).", "r²SCAN single point, 4 runs (12 atoms): from 13 s (160 k-points, light settings) to 24 s (160 k-points, spin-polarised, light settings) on 4 vCPUs (AMD EPYC), summing to 79 s.", "r²SCAN single point (12 atoms, 480 k-points): 12 s on 16 vCPUs (AMD EPYC).", "r²SCAN relaxation, 2 runs (12 atoms): 13 s (192 k-points, 5 steps) and 20 s (480 k-points, 4 steps) on 16 vCPUs (AMD EPYC).", "r²SCAN single point with band energies (12 atoms, 240 k-points, bands at 194 k-points): 15 s on 16 vCPUs (AMD EPYC).", "Together these used 22 vCPU-minutes."]}}